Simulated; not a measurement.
{"formula": "HfO2", "space_group": "Pca2_1", "property": "point defect", "of": {"defect": "O vacancy", "site": ["O", "4a", 0.133, 0.43, 0.3602]}, "method": {"name": "r²SCAN supercell at one k-point, searched from several starting structures in PBEsol, relaxed in VASP, given its energies by single points in our DFT code, corrected for its size, and set against HSE06's band edges, with VASP's changes of energy in a larger supercell of 192 atoms", "program": "VASP 6.6.1 for the supercells' structures, with our DFT code for their energies, our DFT code for the band edges and the permittivity, and pydefect 0.10.1 for the correction", "known_error": "Seven anion vacancies' levels were 0.6 eV from measured ones on average; formation energies were 0.5 eV off for Schottky and Frenkel pairs, nearly all in halides, and a like calculation of neutral oxygen vacancies was 0.8 eV off; those tests had no larger supercell. All those tests but the oxygen vacancies' had VASP's energies for the supercells, and not our DFT code's. The cells weren't relaxed again in our DFT code, which would usually change the energies only slightly. A capture's relaxation and emission peak are more sensitive to that."}, "notes": ["An element's sites are numbered in the order in which the structure lists them. HSE06 often makes so wide a gap too narrow, by a few tenths of an eV or, in the widest, by over 2 eV, so levels may lie further from one edge or both than is given, and one just inside the true gap may be missed. The edges' error also passes into the formation energies of charged states, and of those with a shallow or localised carrier.", "The remaining notes are on the crystal's structure and ground state.", "The gap in r²SCAN is typically 20 to 30% too narrow, by our tests."], "caution": "Some of these results are doubtful; see the notes after them.", "structure": {"cell": {"a": 5.247, "b": 5.031, "c": 5.06}, "sites": [["Hf", "4a", 0.0325, 0.233, 0], ["O", "4a", 0.133, 0.43, 0.3602], ["O", "4a", 0.2321, 0.9611, 0.7499]], "relaxed_in": "r²SCAN", "starting_structure": "a calculated one from the Materials Project"}, "values": {"host_band_gap_eV": 6.08, "stable_charges": [2, 1, 0], "further_charges_may_be_stable": true, "transition_levels": [{"charges": "+2/+1", "above_valence_band_eV": 3.59, "below_conduction_band_eV": 2.49}, {"charges": "+1/0", "above_valence_band_eV": 4.09, "below_conduction_band_eV": 2.0}], "formation_energy_with_fermi_level_at_valence_band_top_eV": {"+2": -6.46, "+1": -2.87, "0": 1.22}, "formation_energy_with_fermi_level_in_mid_gap_eV": -0.38, "growth_for_these_energies": {"favours_the_defect": "most", "chemical_potentials_from_elements_at_0_K_eV": {"O": -5.64}, "in_equilibrium_with": ["solid Hf₆O (structure by analogy)"]}, "opposite_growth": {"chemical_potentials_from_elements_at_0_K_eV": {"O": -1.1}, "in_equilibrium_with": ["O₂ gas at 1000 K and 1 bar"], "adds_to_formation_energy_eV": 4.54}, "unpaired_electrons": {"+2": 0, "+1": 1, "0": 0}, "capture_of_a_carrier": {"charge_before": 1, "captures": "hole", "zero_phonon_line_eV": 3.59, "relaxation_energy_eV": null, "mean_phonon_energy_meV": null, "huang_rhys_factor": null, "classical_barrier_to_nonradiative_capture_eV": null, "emission_peak_if_radiative_eV": null, "emission_width_at_300_K_eV": null}}, "ground_state": {"method": "r²SCAN", "program": "our DFT code", "energy_above_hull_meV_per_atom": 20, "magnetic_order": "none"}, "notes_on_the_results": {"notes": ["Charges from +2 to −4 were calculated, in a supercell of 96 atoms whose images lie 10.5 Å apart. There, at one mean-value k-point, away from Γ, VASP relaxed 27 defect structures with PBEsol, and then, with r²SCAN, the best at each charge that the defect held. A relaxation stops, often at its first step in the second functional, once it is predicted to gain under 4 meV more in the first or 8 meV in the second, and that gain is counted. One that runs out of steps may have up to 50 meV left. The size correction (after Kumagai and Oba) uses a static permittivity of 19 to 24 by axis. Each of two sites of O had its own search through the charges. The numbers here are for the site O1, on which the defect costs least in r²SCAN, to within 0.1 eV, in mid-gap.", "Aligned by the mean electrostatic potential, HSE06's valence-band top lies 0.71 eV below r²SCAN's, and its conduction-band bottom 0.47 eV above r²SCAN's, whose gap is 4.90 eV with the supercell's settings. These values leave out spin–orbit coupling, which narrows the ground state's gap by 0.05 eV. Unless it is said below, a deep level stays put while those edges move, so its depth changes by that edge's shift.", "The formation energies and levels are from single points in our DFT code with r²SCAN, at the same k-point, on the structures that VASP relaxed: the perfect cell's and the defect's at charges of +2, +1, 0, −1, −2, −3 and −4. The elements' energies are our DFT code's too, as the chemical potentials are. The structures, the spins, the orbitals that decide which states count, the changes in the larger supercell and the relaxation that follows a capture are VASP's. So are r²SCAN's own gap and band edges above, and the energy by which the perfect crystal traps a carrier, which therefore compares only roughly with the energies here. Any other structure's energy is VASP's, plus the two codes' difference at the nearest of those charges.", "With r²SCAN, VASP also relaxed the states that are stable or nearly so in a larger supercell, of 192 atoms whose images lie 14.3 Å apart, and corrected them likewise. That changed their energies by −0.02 eV at +2, 0.00 eV at +1, +0.01 eV at 0, +0.02 eV at −1, +0.06 eV at −2, +0.13 eV at −3 and +0.15 eV at −4. The results include those changes, while the structures, the relaxation that follows a capture and any other state's energy are the first cell's. Counting from the valence-band top, the first cell alone gave (+2/+1) at 3.57 eV; (+1/0) at 4.08 eV; (0/−2) at 5.18 eV; (−2/−3) at 5.28 eV; (−3/−4) at 5.41 eV. Not all of that is settled.", "At a charge of +2, its 3 nearest Hf (at first 2.03 to 2.14 Å away) move about 0.25 Å outwards. At a charge of +1, with one unpaired electron and 64% of the atoms' spin on three Hf, its 3 nearest Hf (at first 2.03 to 2.14 Å away) move about 0.1 Å outwards. At a charge of 0, its 3 nearest Hf (at first 2.03 to 2.14 Å away) move by under 0.05 Å on average. At a charge of −2, its 3 nearest Hf (at first 2.03 to 2.14 Å away) move about 0.15 Å inwards. At a charge of −3, with one unpaired electron and 80% of the atoms' spin on three Hf, its 3 nearest Hf (at first 2.03 to 2.14 Å away) move by 0.1 to 0.6 Å inwards.", "At a charge of +1 the defect can capture a hole from the valence-band top, which frees 3.59 eV. The energy that the atoms then give to phonons is too sensitive to the small forces that were left on the initial structure, so it isn't given, and nor is what follows from it. Any error in HSE06's gap passes into these energies. The hole is taken from its band's edge, though by this method it first traps itself in this crystal, by 0.57 eV, which would lower the zero-phonon line by as much.", "At a charge of −3 or −4 the defect has more electrons than its kind usually holds. The extra electrons may be trapped on the host's atoms beside it, and no run shows whether they would be lower if trapped far away.", "The levels on the other site are only for information, and are from r²SCAN's energies in the first supercell, counted from HSE06's valence-band top. On O2 it costs 0.01 eV less in mid-gap, and has (+2/+1) at 3.59 eV; (+1/0) at 3.80 eV; (0/−1) at 5.16 eV; (−1/−2) at 5.40 eV. Another site is within 0.1 eV of the cheapest somewhere in the gap, and its donor level may differ from the reported site's by over 0.25 eV, so the real crystal may have both sites' levels.", "At a charge of −2, but for the move of the conduction-band bottom to HSE06's, electrons are bound hardly more deeply than in the perfect crystal, if at all, and may lie on the host. So that charge isn't counted. A charge more negative than −2 would be unusual for this defect, and isn't counted. Whether a charge more negative than 0 is stable isn't known, since that turns on an energy that this method can't give.", "These numbers aren't settled, and are only for information. With the Fermi level at the valence-band top, the formation energy came out at 6.43 eV at a charge of −1, 11.64 eV at −2, 16.98 eV at −3 and 22.41 eV at −4. Counted from the valence-band top, the runs put the level (0/−2) at 5.21 eV, the level (−2/−3) at 5.34 eV and the level (−3/−4) at 5.43 eV.", "O₂ is taken as no richer than at 1000 K and 1 bar, and all else is at 0 K. With the Fermi level less than 3.23 eV above the valence-band top its energy is below zero, so it would form until it had pushed the Fermi level back.", "The remaining notes are on the crystal's structure and ground state.", "The crystal lies 20 meV per atom above another structure of this formula, a measured one (COD 1528988) in space group P2_1/c."]}, "run_times": {"this_property": ["Our DFT code, r²SCAN single point, 9 runs: from 13 s (12 atoms, 96 k-points) to 5.1 min (95 atoms, 1 k-point, spin-polarised, charged cell) on 4 vCPUs, summing to 20 min.", "Our DFT code, HSE06 single point with band energies (12 atoms, 36 k-points, bands at 10 k-points): 60 s on 16 vCPUs (AMD EPYC).", "Our DFT code, r²SCAN single point with band energies (12 atoms, 128 k-points, bands at 4 k-points): 17 s on 4 vCPUs (AMD EPYC).", "Our DFT code, r²SCAN DFPT Γ-point phonons, permittivity and Born charges with their ground state (12 atoms, 96 k-points, further k-points of its own for the field's response): 32 s on 16 vCPUs (AMD EPYC).", "pydefect, finite-size charge corrections, 41 runs: 2 to 3 s each on 4 vCPUs, summing to 90 s.", "Its runs, timed or not, include those on the perfect crystal, and any on an element, but not those behind its hull of competing phases."]}}